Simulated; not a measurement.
{"material": "amorphous Al₅₁Zr₂₈Sr₂₁ oxide", "family": "amorphous high-κ oxides", "design": {"base": "Al", "second": "Zr", "second_percent": 28, "third": "Sr", "third_percent": 21, "fourth": null, "fourth_percent": 0, "nitrogen": 0}, "nominal_atomic_percent": {"Al": 20.12, "O": 60.55, "Sr": 8.28, "Zr": 11.05}, "method": "One cell of this glass, which learned potentials quenched from the melt and DFT then relaxed. One cell's values scatter about the glass's. Springs kept the hot anions from pairing. So fast a quench leaves more disorder than a real glass has, and the composition may really crystallise or unmix. VASP then calculated the cells in r²SCAN+rVV10 at one k-point, without spin. A cell counts as relaxed if no force is over 0.15 eV/Å. A learned potential proposes how the ions follow a strain or a field, and directions in which it slides are pinned. That can leave one cell's modulus a fifth too high. The moduli are Voigt's averages, an upper bound. Neighbours are counted within 1.32 times the cation's usual distance to its three nearest anions, and their means are over the cations. The mean bond length averages each kind of bond's median. The formation energy is from the elements' crystals and molecules, whose runs had their own cutoff and k-meshes, with no correction. The electrons' responses are plain r²SCAN's. The spectrum is of independent electrons on a finer mesh, with the empty bands raised by HSE06's shift. Tauc's line is fitted where α is 30,000 to 200,000 per cm, and no gap is given where it ends well below the cells' lowest transitions. The index is at 633 nm, from ε∞ in a finite field, with that spectrum's dispersion.", "check_against_measurements": {"summary": "Against measurements on dense films and bulk glasses of oxides and oxynitrides, this method's mean error, and its root-mean-square error in a change, were: density 1% low and 5% (45 cases); Young's modulus 18% low and 21% (29 cases); index 1% high and 3% (34 cases); dielectric constant κ 3% low and 37% (76 cases); Tauc gap 13% low and 23% (31 cases, and 1 with no value). Over amorphous materials of all sorts, they were 1% high and 2% for 50 bond lengths, and 1% high and 13% for 53 coordination numbers. No formation energy or thermal conductivity was compared.", "properties": {"density": {"bar": "met", "least_change_taken_as_resolved": "12%"}, "Young's modulus": {"bar": "missed, with an error in a change of 21% (23% among films), against a bar of 11% and 64% for predicting no change", "least_change_taken_as_resolved": "26%"}, "refractive index": {"bar": "missed, with an error in a change of 4.1% among films, against a bar of 3.5% and 19% for predicting no change", "least_change_taken_as_resolved": "7%"}, "dielectric constant κ": {"bar": "missed, with an error in a change of 37% (45% among films), against a bar of 15% and 90% for predicting no change", "least_change_taken_as_resolved": "57%"}, "Tauc gap": {"bar": "missed, with an error in a change of 23%, against a bar of 9% and 39% for predicting no change", "least_change_taken_as_resolved": "26%"}, "mean bond length": {"bar": "missed, with an error in a change of 2.7% among films, against a bar of 2% and 22% for predicting no change", "least_change_taken_as_resolved": "4%"}, "mean coordination number": {"bar": "missed, with an error in a change of 13% (15% among films), against a bar of 10% and 69% for predicting no change", "least_change_taken_as_resolved": "17%"}}}, "atoms_in_the_cell": {"Al": 20, "O": 61, "Sr": 9, "Zr": 11}, "density_g_per_cm3": 4.174, "youngs_modulus_gpa": 129.883, "mean_coordination": 5.6, "mean_bond_length_angstrom": 2.128, "formation_energy_ev_per_atom": -3.375, "static_dielectric_constant": 11.755, "refractive_index": 1.832, "tauc_gap_ev": 5.726, "bulk_modulus_gpa": 101.779, "shear_modulus_gpa": 50.447, "electronic_dielectric_constant": 3.278, "hse06_gap_between_levels_at_gamma_ev": 5.536, "failures": [], "structure_from_the_learned_potential": {"cubic_cell_side_angstrom": 10.993, "positions_angstrom": {"Al": [[7.78, 6.698, 4.621], [6.685, 10.663, 1.908], [4.373, 10.256, 7.94], [9.319, 0.909, 10.07], [10.908, 5.654, 10.145], [10.53, 4.527, 5.436], [6.437, 0.735, 9.978], [0.79, 8.636, 1.155], [4.976, 4.709, 4.619], [5.943, 2.329, 3.821], [1.858, 3.98, 3.44], [1.031, 0.445, 10.043], [4.254, 10.605, 3.613], [10.068, 6.646, 1.905], [6.207, 8.973, 5.488], [7.285, 2.295, 1.149], [4.975, 7.927, 3.045], [2.731, 8.588, 5.03], [9.82, 0.002, 1.474], [2.155, 6.778, 2.452]], "O": [[2.354, 7.74, 0.98], [9.123, 5.611, 5.325], [0.501, 7.285, 2.71], [1.784, 2.328, 2.827], [5.41, 3.157, 5.382], [4.323, 9.439, 4.927], [0.606, 7.125, 9.41], [7.652, 2.131, 4.31], [1.227, 9.613, 10.463], [0.212, 4.297, 3.873], [6.884, 4.712, 8.317], [3.999, 8.738, 9.076], [9.945, 0.017, 5.823], [5.323, 3.833, 2.869], [6.682, 5.32, 4.27], [9.441, 2.685, 9.505], [9.313, 10.16, 10.91], [1.674, 1.277, 5.462], [4.183, 0.985, 7.11], [6.202, 1.368, 2.204], [8.631, 1.307, 0.844], [2.38, 7.515, 6.362], [9.602, 5.164, 9.039], [10.236, 1.029, 3.057], [7.626, 7.75, 6.117], [6.38, 10.43, 0.222], [4.629, 5.84, 5.953], [0.228, 8.921, 7.593], [10.91, 1.111, 0.205], [8.295, 10.308, 2.516], [1.062, 4.375, 9.725], [1.465, 9.803, 4.906], [8.446, 6.619, 2.718], [5.322, 6.796, 1.757], [5.3, 9.669, 2.487], [3.079, 4.191, 4.719], [2.405, 5.072, 2.163], [7.168, 5.799, 0.039], [9.997, 3.211, 6.528], [6.58, 2.458, 10.559], [3.11, 3.443, 7.374], [3.223, 6.254, 8.454], [7.855, 0.596, 9.042], [2.898, 10.799, 2.541], [4.528, 1.24, 4.11], [5.706, 9.355, 7.171], [3.263, 7.566, 3.601], [3.946, 3.338, 10.271], [0.292, 10.044, 2.077], [4.857, 0.41, 9.315], [7.942, 3.813, 1.569], [7.154, 10.404, 5.093], [10.534, 10.981, 8.827], [8.608, 8.194, 9.002], [1.274, 1.652, 8.462], [6.329, 7.843, 4.103], [2.542, 10.105, 7.608], [10.404, 5.331, 0.799], [0.706, 5.123, 6.677], [10.205, 7.904, 0.59], [2.643, 0.94, 10.568]], "Sr": [[10.453, 3.085, 1.648], [3.717, 2.223, 1.427], [7.687, 8.23, 0.289], [7.607, 3.682, 6.258], [8.182, 10.032, 7.366], [3.126, 5.486, 10.734], [5.738, 6.923, 7.923], [9.783, 6.875, 7.253], [3.741, 9.783, 0.234]], "Zr": [[8.666, 0.43, 4.314], [2.186, 8.13, 8.338], [3.503, 2.181, 5.761], [10.948, 3.356, 8.339], [6.774, 5.366, 2.119], [0.741, 10.858, 6.865], [2.791, 5.388, 6.71], [7.852, 4.292, 9.876], [3.416, 2.025, 8.996], [10.341, 8.952, 9.62], [1.192, 0.381, 3.499]]}}, "structure_relaxed_by_dft": {"cubic_cell_side_angstrom": 10.958, "positions_angstrom": {"Al": [[7.756, 6.683, 4.591], [6.664, 10.625, 1.915], [4.369, 10.225, 7.916], [9.291, 0.906, 10.037], [10.884, 5.63, 10.113], [10.496, 4.491, 5.414], [6.419, 0.732, 9.945], [0.791, 8.609, 1.148], [4.96, 4.71, 4.614], [5.924, 2.325, 3.81], [1.857, 3.965, 3.427], [1.031, 0.443, 10.003], [4.235, 10.565, 3.62], [10.02, 6.633, 1.906], [6.184, 8.94, 5.47], [7.258, 2.297, 1.139], [4.943, 7.895, 3.032], [2.71, 8.558, 5.036], [9.786, 0.002, 1.466], [2.144, 6.754, 2.452]], "O": [[2.353, 7.72, 0.984], [9.092, 5.578, 5.297], [0.492, 7.261, 2.708], [1.781, 2.319, 2.808], [5.394, 3.154, 5.367], [4.301, 9.405, 4.936], [0.597, 7.102, 9.39], [7.636, 2.151, 4.277], [1.239, 9.57, 10.404], [0.212, 4.278, 3.85], [6.862, 4.683, 8.299], [4.006, 8.713, 9.056], [9.912, 0.023, 5.801], [5.308, 3.823, 2.847], [6.66, 5.301, 4.255], [9.425, 2.68, 9.496], [9.274, 10.124, 10.871], [1.677, 1.284, 5.442], [4.188, 0.974, 7.082], [6.179, 1.368, 2.196], [8.594, 1.301, 0.836], [2.353, 7.484, 6.36], [9.589, 5.146, 8.99], [10.202, 1.038, 3.036], [7.624, 7.738, 6.083], [6.355, 10.398, 0.227], [4.629, 5.829, 5.964], [0.223, 8.894, 7.571], [10.876, 1.087, 0.212], [8.277, 10.259, 2.505], [1.078, 4.353, 9.706], [1.452, 9.775, 4.907], [8.404, 6.615, 2.711], [5.268, 6.769, 1.739], [5.275, 9.634, 2.489], [3.075, 4.195, 4.704], [2.394, 5.052, 2.146], [7.108, 5.802, 0.018], [9.965, 3.169, 6.499], [6.558, 2.453, 10.512], [3.095, 3.429, 7.362], [3.208, 6.246, 8.457], [7.831, 0.596, 9.002], [2.882, 10.743, 2.541], [4.508, 1.241, 4.089], [5.707, 9.322, 7.156], [3.243, 7.537, 3.608], [3.954, 3.328, 10.251], [0.287, 10.009, 2.064], [4.84, 0.405, 9.294], [7.921, 3.828, 1.503], [7.099, 10.39, 5.044], [10.494, 10.951, 8.798], [8.567, 8.15, 8.967], [1.28, 1.634, 8.43], [6.292, 7.807, 4.092], [2.544, 10.073, 7.586], [10.338, 5.324, 0.788], [0.701, 5.077, 6.664], [10.169, 7.884, 0.589], [2.634, 0.939, 10.544]], "Sr": [[10.43, 3.075, 1.61], [3.713, 2.204, 1.426], [7.649, 8.213, 0.291], [7.587, 3.697, 6.234], [8.16, 10.0, 7.33], [3.191, 5.483, 10.728], [5.761, 6.91, 7.953], [9.776, 6.861, 7.201], [3.743, 9.762, 0.243]], "Zr": [[8.639, 0.44, 4.295], [2.179, 8.115, 8.348], [3.497, 2.181, 5.747], [10.922, 3.352, 8.305], [6.73, 5.348, 2.104], [0.737, 10.833, 6.842], [2.792, 5.381, 6.712], [7.839, 4.278, 9.864], [3.415, 2.021, 8.971], [10.296, 8.918, 9.584], [1.18, 0.382, 3.484]]}}, "run_times": ["melt and quench on the learned potential PET-MAD-S 1.6 (with VASP's single points, to correct its pressure), 6 runs (99 to 101 atoms): 2,652 to 3,058 s each on 4 vCPUs (Intel Xeon).", "r²SCAN+rVV10 relaxation in VASP, 6 runs (99 to 101 atoms): 243 to 1,036 s each on 16 vCPUs (AMD EPYC, Intel Xeon).", "r²SCAN response to a field in VASP, 4 runs (99 to 101 atoms): 1,527 to 1,927 s each on 16 vCPUs (AMD EPYC, Intel Xeon).", "r²SCAN+rVV10 force constants in VASP, 4 runs (99 to 101 atoms): 309 to 661 s each on 16 vCPUs (AMD EPYC, Intel Xeon).", "r²SCAN+rVV10 elastic constants in VASP, 6 runs (99 to 101 atoms): 502 to 1,426 s each on 16 vCPUs (AMD EPYC, Intel Xeon).", "HSE06 levels in VASP, 4 runs (99 to 101 atoms): 171 to 237 s each on 16 vCPUs (AMD EPYC, Intel Xeon).", "r²SCAN optical spectrum in VASP, 4 runs (99 to 101 atoms): 476 to 729 s each on 16 vCPUs (AMD EPYC, Intel Xeon)."]}